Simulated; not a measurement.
{"material": "amorphous Ga₃₀In₂₉Sn₂₉Zn₁₂ oxide", "nominal_atomic_percent": {"Ga": 11.61, "In": 11.22, "O": 61.32, "Sn": 11.22, "Zn": 4.64}, "how_its_cells_were_made": "The learned potential PET-MAD-S 1.6 cooled 6 melts of about 98 atoms (starting temperature 3600 to 4200 K) at 78 to 93 K/ps, with its pressure corrected to DFT's, to 45% of their starting temperature, and then to 300 K in a few ps. VASP, in r²SCAN+rVV10 without spin, then relaxed each glass's atoms and volume at 0 K. Springs kept the hot anions from pairing. So fast a quench leaves more disorder than a real glass has, and the composition may really crystallise or unmix.", "cell": "Number 6 of 6. One cell's values scatter about the glass's.", "atoms_in_the_cell": {"Ga": 11, "In": 11, "O": 60, "Sn": 11, "Zn": 5}, "structure": {"method": "A learned potential's quench, last relaxed in r²SCAN+rVV10 by our DFT code.", "cubic_cell_side_angstrom": 10.608, "positions_angstrom": {"Ga": [[6.97, 0.4, 6.31], [4.07, 7.12, 3.07], [7.77, 9.8, 9.89], [5.71, 3.09, 7.31], [2.59, 9.6, 9.45], [10.52, 9.28, 10.51], [1.47, 3.96, 6.93], [9.85, 4.78, 8.94], [1.87, 2.16, 1.78], [1.7, 7.04, 0.95], [0.68, 2.47, 4.54]], "In": [[7.01, 6.21, 7.85], [10.24, 1.53, 9.82], [2.88, 1.38, 7.61], [7.78, 3.26, 4.35], [9.4, 0.12, 4.05], [4.67, 0.81, 0.82], [10.09, 4.26, 1.57], [1.91, 5.18, 4.12], [3.61, 4.1, 9.86], [5.0, 9.41, 8.1], [7.28, 6.16, 2.82]], "O": [[2.43, 3.27, 8.42], [7.98, 4.71, 8.92], [2.88, 9.85, 7.49], [3.67, 5.32, 2.98], [9.17, 10.59, 0.23], [3.89, 2.33, 3.53], [8.42, 4.03, 6.19], [10.33, 3.09, 8.36], [7.09, 9.82, 8.16], [0.13, 9.18, 4.16], [9.55, 1.85, 5.13], [1.37, 8.05, 9.97], [4.07, 7.35, 4.9], [2.65, 0.43, 1.51], [5.48, 3.12, 9.15], [9.0, 2.88, 2.73], [6.35, 9.94, 0.44], [0.4, 8.76, 1.65], [2.93, 4.71, 5.97], [7.18, 1.9, 7.37], [3.46, 2.89, 0.98], [5.38, 10.08, 5.96], [9.15, 8.49, 9.4], [3.97, 0.48, 9.41], [7.98, 0.02, 2.67], [2.74, 8.09, 2.24], [1.08, 10.59, 9.8], [6.9, 7.98, 3.9], [6.76, 7.15, 9.81], [5.47, 7.39, 1.82], [4.51, 5.71, 8.74], [10.25, 5.7, 10.44], [9.55, 0.51, 7.92], [0.4, 4.25, 5.32], [5.37, 4.87, 0.65], [6.28, 4.47, 3.53], [8.03, 5.03, 1.16], [1.32, 3.45, 3.04], [0.66, 6.05, 2.2], [5.56, 7.57, 7.11], [6.1, 2.37, 1.37], [1.2, 7.08, 4.65], [8.45, 7.79, 1.83], [0.6, 2.75, 0.57], [5.09, 10.34, 2.84], [8.4, 2.45, 10.45], [4.53, 1.92, 6.45], [9.08, 6.03, 3.98], [2.8, 10.02, 4.62], [6.65, 1.5, 4.74], [8.33, 9.91, 5.72], [4.11, 8.53, 9.79], [8.61, 7.13, 6.91], [0.71, 0.97, 3.22], [3.02, 5.98, 0.28], [1.46, 2.1, 6.22], [0.44, 8.63, 7.09], [5.83, 4.82, 6.61], [2.7, 7.28, 7.24], [0.36, 5.47, 7.63]], "Sn": [[4.7, 0.86, 4.55], [1.78, 9.84, 2.85], [4.87, 6.8, 10.46], [6.7, 9.17, 2.29], [9.14, 9.06, 7.35], [4.17, 6.04, 6.72], [9.12, 2.3, 7.03], [6.93, 3.76, 10.47], [10.19, 7.48, 3.19], [2.04, 8.55, 5.85], [4.78, 3.73, 2.38]], "Zn": [[8.51, 6.73, 0.08], [8.08, 1.57, 1.55], [5.81, 8.27, 5.34], [9.61, 5.64, 5.89], [1.08, 7.1, 8.3]]}}, "density": {"method": "The volume that VASP's r²SCAN+rVV10 gave after the learned potential's quench.", "known_error": "It was 4% from the measured density (root mean square) in 45 oxide glasses and dense films.", "g_per_cm3": 6.43}, "thermal_conductivity": {"method": "Calculated by the harmonic theory of Allen and Feldman, in r²SCAN+rVV10 without spin, by our plane-wave PAW DFT code. That relaxed the cell's atoms again at its volume, to 0.003 eV/Å, and found its force constants by perturbation theory, at 500 eV and Γ. They were interpolated to 4×4×4 wavevectors, with the long-ranged forces of the Born charges. A mode's diffusivity sums its couplings to the others by the heat flux, and we gave that sum's delta function a Gaussian's standard deviation of 1.1 meV, which is four spacings of the lower half of the modes. The modes have Bose–Einstein statistics, and the structure is frozen at every temperature. Anharmonicity, the long free paths of sound waves, any electrons' heat and a film's interfaces are left out.", "known_error": "It usually reads low, and it failed its check on films. For about 55 bulk oxide glasses at room temperature, it gave a median 0.8 of the measured value, and 0.65 to 1.1 for eight in ten. About a quarter of those were measured as diffusivities, which we multiplied by our own heat capacities. For 19 oxide and nitride films the median was 0.8 too, but that range was 0.5 to 1.6, and it predicted the changes between one laboratory's films no better than assuming none. In–Zn and In–Ga–Zn oxides read 0.45 to 0.75, and no oxide of Hf or Zr could be checked. Other temperatures are nearly unchecked, and the cold values can be much lower still, as Si₃N₄'s was at 100 K.", "at_300_k_w_per_m_k": 0.848, "along_x_y_and_z_at_300_k_w_per_m_k": [0.821, 0.86, 0.863], "by_temperature_w_per_m_k": {"100 K": 0.469, "150 K": 0.622, "200 K": 0.726, "250 K": 0.798, "300 K": 0.848, "400 K": 0.909, "500 K": 0.942, "600 K": 0.962}}, "dielectric_response": {"method": "Perturbation theory in r²SCAN+rVV10 by our DFT code, on a shifted 2×2×2 mesh, with the ions' part from the harmonic modes at Γ. One soft mode can dominate that part in a cell.", "known_error": "These weren't themselves checked against measurements. In 356 oxide cells both constants were a median 2% above those of a method in VASP, whose static constant erred by about 25% against measured oxides. That one was 1.6 to 1.8 times too high for five of nine films with much La or Zr, and only 0.4 to 0.6 of the four highest measured constants, those of Nb₂O₅, SrTa₂O₆, LaLuO₃ and a bismuth borate.", "electronic_dielectric_constant": 4.25, "static_dielectric_constant": 15.0, "mean_born_charges_e": {"Ga": 3.03, "In": 3.32, "O": -2.1, "Sn": 4.08, "Zn": 2.18}}, "run_times": ["r²SCAN+rVV10 relaxation, perturbation theory with a field and Allen–Feldman sums in our DFT code (98 atoms): 496 s on 16 vCPUs (AMD EPYC)."]}